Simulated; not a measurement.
{"material": "amorphous Sn₄₂In₃₃Zn₂₅ oxide", "family": "amorphous oxide semiconductors", "design": {"base": "Sn", "second": "Zn", "second_percent": 25, "third": "In", "third_percent": 33, "fourth": null, "fourth_percent": 0}, "nominal_atomic_percent": {"In": 12.77, "O": 61.32, "Sn": 16.25, "Zn": 9.67}, "method": "One cell of this glass, which learned potentials quenched from the melt and DFT then relaxed. One cell's values scatter about the glass's. Springs kept the hot anions from pairing. So fast a quench leaves more disorder than a real glass has, and the composition may really crystallise or unmix. VASP then calculated the cells in r²SCAN+rVV10 at one k-point, without spin. A cell counts as relaxed if no force is over 0.15 eV/Å. A learned potential proposes how the ions follow a strain or a field, and directions in which it slides are pinned. That can leave one cell's modulus a fifth too high. The moduli are Voigt's averages, an upper bound. Neighbours are counted within 1.32 times the cation's usual distance to its three nearest anions, and their means are over the cations. The mean bond length averages each kind of bond's median. The formation energy is from the elements' crystals and molecules, whose runs had their own cutoff and k-meshes, with no correction. The electrons' responses are plain r²SCAN's. ε∞ is from our DFT code, by perturbation theory on a 3×3×3 mesh, with the cells as VASP had relaxed them. The ions' part of κ is VASP's, with Born charges from a finite field at one k-point. The spectrum is VASP's, of independent electrons on a 3×3×3 mesh, with the empty bands raised by HSE06's shift. Tauc's line is fitted where α is 30,000 to 200,000 per cm, and no gap is given where it ends well below the cells' lowest transitions. The index is at 633 nm, from our DFT code's ε∞, with that spectrum's dispersion.", "check_against_measurements": {"summary": "Against measurements on dense films and bulk glasses of oxides and oxynitrides, this method's mean error, and its root-mean-square error in a change, were: density 1% low and 5% (45 cases); Young's modulus 18% low and 21% (29 cases); index 1% high and 3% (34 cases); dielectric constant κ 3% low and 37% (76 cases); Tauc gap 13% low and 23% (31 cases, and 1 with no value). Over amorphous materials of all sorts, they were 1% high and 2% for 50 bond lengths, and 1% high and 13% for 53 coordination numbers. No formation energy or thermal conductivity was compared. Those cases had ε∞ from VASP's finite field at one k-point, so the index and κ with our DFT code's ε∞ haven't been compared with measurements.", "properties": {"density": {"bar": "met", "least_change_taken_as_resolved": "12%"}, "Young's modulus": {"bar": "missed, with an error in a change of 21% (23% among films), against a bar of 11% and 64% for predicting no change", "least_change_taken_as_resolved": "26%"}, "refractive index": {"bar": "missed, with an error in a change of 4.1% among films, against a bar of 3.5% and 19% for predicting no change", "least_change_taken_as_resolved": "7%"}, "dielectric constant κ": {"bar": "missed, with an error in a change of 37% (45% among films), against a bar of 15% and 90% for predicting no change", "least_change_taken_as_resolved": "57%"}, "mean bond length": {"bar": "missed, with an error in a change of 2.7% among films, against a bar of 2% and 22% for predicting no change", "least_change_taken_as_resolved": "4%"}, "mean coordination number": {"bar": "missed, with an error in a change of 13% (15% among films), against a bar of 10% and 69% for predicting no change", "least_change_taken_as_resolved": "17%"}}}, "atoms_in_the_cell": {"In": 12, "O": 60, "Sn": 16, "Zn": 10}, "density_g_per_cm3": 6.29, "youngs_modulus_gpa": 110.565, "mean_coordination": 5.421, "mean_bond_length_angstrom": 2.085, "formation_energy_ev_per_atom": -1.715, "static_dielectric_constant": 13.862, "refractive_index": 2.108, "bulk_modulus_gpa": 103.102, "shear_modulus_gpa": 41.84, "electronic_dielectric_constant": 4.214, "hse06_gap_between_levels_at_gamma_ev": 2.268, "failures": [], "structure_from_the_learned_potential": {"cubic_cell_side_angstrom": 10.928, "positions_angstrom": {"In": [[4.585, 5.8, 3.614], [10.896, 4.86, 5.352], [8.334, 4.738, 8.339], [6.744, 4.998, 1.03], [5.811, 10.669, 5.143], [0.285, 9.699, 7.403], [0.357, 4.502, 10.299], [9.158, 7.112, 1.392], [2.53, 1.407, 9.853], [7.95, 2.555, 6.163], [5.375, 2.913, 9.062], [10.787, 1.867, 7.858]], "O": [[0.001, 6.194, 1.019], [1.116, 8.941, 10.099], [3.575, 3.169, 5.461], [5.983, 6.742, 2.325], [5.14, 1.293, 3.816], [0.855, 3.184, 6.328], [9.749, 1.404, 6.047], [1.903, 4.453, 0.772], [9.877, 8.257, 8.084], [5.299, 3.986, 2.164], [3.958, 4.421, 8.498], [4.81, 9.321, 0.934], [6.197, 5.911, 4.887], [8.99, 4.461, 6.213], [10.655, 9.875, 1.809], [5.49, 9.131, 3.808], [3.44, 7.462, 4.342], [1.599, 6.116, 9.387], [1.517, 0.439, 7.513], [10.13, 9.344, 5.638], [7.019, 3.976, 10.128], [7.377, 8.718, 5.757], [2.945, 4.773, 3.038], [2.866, 7.44, 1.534], [1.385, 0.687, 4.224], [2.503, 5.588, 6.666], [2.645, 1.946, 2.446], [4.851, 6.846, 7.347], [9.879, 3.181, 0.376], [3.663, 10.868, 5.495], [10.117, 1.333, 2.713], [1.342, 3.004, 8.967], [8.715, 6.836, 4.404], [6.643, 1.318, 9.564], [0.954, 0.781, 0.197], [10.762, 3.693, 3.648], [7.61, 2.46, 1.495], [6.567, 3.733, 7.355], [0.058, 6.668, 6.369], [3.356, 10.412, 9.542], [0.87, 6.392, 3.981], [9.757, 5.682, 9.483], [2.189, 8.642, 7.034], [6.834, 8.966, 9.196], [3.757, 1.769, 8.025], [8.12, 8.667, 2.347], [7.851, 3.152, 4.062], [7.745, 6.674, 7.537], [7.777, 0.133, 3.88], [9.031, 2.723, 8.64], [2.574, 10.04, 1.89], [10.135, 0.037, 8.811], [8.471, 5.167, 2.189], [9.496, 8.401, 10.699], [4.042, 2.523, 10.786], [4.083, 7.586, 9.933], [7.174, 0.637, 6.527], [5.24, 9.925, 7.275], [8.768, 0.27, 0.337], [7.27, 6.767, 10.858]], "Sn": [[8.821, 10.63, 2.3], [3.245, 1.551, 4.396], [3.458, 3.47, 1.496], [1.916, 7.206, 5.572], [1.128, 0.452, 2.212], [2.9, 8.993, 0.116], [3.303, 6.357, 8.472], [6.964, 7.827, 3.852], [8.234, 2.166, 10.472], [2.667, 3.464, 7.212], [5.876, 8.166, 10.767], [3.356, 10.526, 7.451], [9.313, 3.249, 2.352], [1.606, 6.037, 2.137], [10.483, 10.179, 10.622], [9.167, 7.629, 6.248]], "Zn": [[0.006, 1.959, 4.652], [3.827, 8.829, 2.869], [5.844, 5.376, 6.724], [0.089, 7.301, 9.481], [8.751, 10.666, 5.555], [8.378, 7.681, 9.252], [6.647, 10.812, 8.354], [6.182, 8.194, 7.332], [6.381, 2.37, 2.986], [7.953, 5.045, 4.459]]}}, "structure_relaxed_by_dft": {"cubic_cell_side_angstrom": 10.889, "positions_angstrom": {"In": [[4.547, 5.841, 3.489], [10.872, 4.85, 5.342], [8.295, 4.734, 8.283], [6.759, 4.903, 0.982], [5.8, 10.628, 5.166], [0.274, 9.669, 7.375], [0.373, 4.493, 10.243], [9.121, 7.082, 1.387], [2.527, 1.392, 9.831], [7.904, 2.549, 6.121], [5.367, 2.896, 8.997], [10.753, 1.862, 7.814]], "O": [[10.86, 6.108, 1.041], [1.125, 8.905, 10.048], [3.575, 3.155, 5.454], [5.926, 6.805, 2.162], [5.133, 1.299, 3.833], [0.858, 3.164, 6.289], [9.706, 1.411, 6.016], [1.909, 4.407, 0.757], [9.777, 8.26, 8.043], [5.286, 4.01, 2.159], [3.942, 4.399, 8.514], [4.774, 9.325, 0.965], [6.188, 5.956, 4.746], [8.949, 4.471, 6.152], [10.601, 9.824, 1.831], [5.452, 9.126, 3.797], [3.442, 7.451, 4.358], [1.601, 6.118, 9.371], [1.511, 0.444, 7.485], [10.117, 9.317, 5.588], [7.01, 3.959, 10.023], [7.346, 8.708, 5.742], [2.923, 4.715, 3.056], [2.847, 7.364, 1.558], [1.374, 0.671, 4.224], [2.471, 5.551, 6.676], [2.656, 1.906, 2.437], [4.799, 6.836, 7.274], [9.856, 3.18, 0.361], [3.646, 10.812, 5.486], [10.075, 1.339, 2.7], [1.348, 2.991, 8.931], [8.702, 6.869, 4.326], [6.622, 1.312, 9.543], [0.942, 0.785, 0.206], [10.769, 3.71, 3.604], [7.568, 2.517, 1.449], [6.522, 3.745, 7.271], [0.049, 6.662, 6.369], [3.343, 10.352, 9.517], [0.876, 6.377, 3.987], [9.74, 5.649, 9.404], [2.179, 8.612, 7.039], [6.74, 8.898, 9.299], [3.752, 1.75, 7.99], [8.008, 8.661, 2.253], [7.846, 3.128, 4.028], [7.674, 6.644, 7.467], [7.747, 0.125, 3.882], [9.007, 2.727, 8.579], [2.515, 9.969, 1.882], [10.092, 0.053, 8.79], [8.427, 5.153, 2.212], [9.492, 8.359, 10.66], [4.054, 2.501, 10.75], [4.139, 7.469, 9.986], [7.146, 0.64, 6.552], [5.228, 9.879, 7.273], [8.735, 0.277, 0.337], [7.33, 6.678, 10.805]], "Sn": [[8.775, 10.598, 2.292], [3.234, 1.538, 4.396], [3.457, 3.437, 1.495], [1.924, 7.176, 5.581], [1.114, 0.447, 2.216], [2.908, 8.915, 0.12], [3.322, 6.324, 8.478], [6.926, 7.837, 3.826], [8.229, 2.153, 10.402], [2.664, 3.458, 7.198], [5.891, 8.041, 0.077], [3.341, 10.467, 7.443], [9.301, 3.25, 2.335], [1.576, 5.962, 2.148], [10.458, 10.135, 10.589], [9.123, 7.614, 6.2]], "Zn": [[0.014, 1.973, 4.639], [3.766, 8.843, 2.899], [5.881, 5.429, 6.623], [0.065, 7.276, 9.405], [8.716, 10.63, 5.574], [8.309, 7.682, 9.231], [6.603, 10.721, 8.405], [6.154, 8.16, 7.4], [6.365, 2.348, 2.963], [7.946, 5.046, 4.377]]}}, "run_times": ["r²SCAN response to a field in our DFT code, 4 runs (96 to 101 atoms): 26 to 31 s each on one H100."]}